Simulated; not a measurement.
{"formula": "SbOF3", "space_group": "P-1", "property": "point defect", "of": {"defect": "Gd on Sb's site", "site_is_one_of": [["Sb", "2i", 0.0284, 0.0281, 0.2103], ["Sb", "2i", 0.0877, 0.3159, 0.5736]]}, "method": {"name": "r²SCAN+rVV10 supercell at one k-point, searched from several starting structures in PBEsol, corrected for its size, and set against HSE06's band edges, with the 4f electrons of Gd held in the core, as many as Gd³⁺ has", "program": "VASP 6.6.1, with our DFT code for the band edges and the permittivity, and pydefect 0.10.1 for the correction", "known_error": "This sort of defect wasn't checked systematically, but donors' levels deeper than 0.1 eV were 0.4 eV from measured ones on average, and anion vacancies' 0.6 eV; any level at which the 4f shell of Gd gains or loses an electron is missing, and so is any charge that needs one; formation energies were 0.5 eV off for Schottky and Frenkel pairs, nearly all in halides, and a like calculation of neutral oxygen vacancies was 0.8 eV off."}, "notes": ["Charges from +4 to −2 were calculated, in a supercell of 60 atoms whose images lie 9.6 Å apart. There, at one mean-value k-point, away from Γ, VASP relaxed 31 defect structures with PBEsol, and then, with r²SCAN+rVV10, the best at each charge that the defect held. A relaxation stops, often at its first step in the second functional, once it is predicted to gain under 4 meV more in the first or 8 meV in the second, and that gain is counted. One that runs out of steps may have up to 50 meV left. The size correction (after Kumagai and Oba) uses a static permittivity of 2.9 to 7.2 by axis.", "The remaining notes are on the crystal's structure and ground state.", "The gap of a halide in r²SCAN+rVV10 is typically 25 to 35% too narrow, by our tests."], "caution": "Some of these results are doubtful; see the notes after them.", "structure": {"cell": {"a": 5.428, "b": 7.787, "c": 8.277, "alpha": 95.44, "beta": 115.02, "gamma": 100.42}, "sites": [["Sb", "2i", 0.0284, 0.0281, 0.2103], ["Sb", "2i", 0.0877, 0.3159, 0.5736], ["O", "2i", 0.0314, 0.7688, 0.6785], ["O", "2i", 0.1288, 0.8903, 0.3969], ["F", "2i", 0.0641, 0.8587, 0.0159], ["F", "2i", 0.184, 0.4475, 0.8003], ["F", "2i", 0.2336, 0.559, 0.5192], ["F", "2i", 0.3437, 0.1038, 0.9061], ["F", "2i", 0.4011, 0.1293, 0.2699], ["F", "2i", 0.4458, 0.2766, 0.6463]], "relaxed_in": "r²SCAN+rVV10", "starting_structure": "a calculated one from the Alexandria database"}, "values": {"stable_charges": null, "transition_levels": null}, "ground_state": {"method": "r²SCAN+rVV10", "program": "our DFT code", "energy_above_hull_meV_per_atom": 33, "magnetic_order": "none"}, "notes_on_the_results": {"notes": ["The band edges are HSE06's, by our DFT code, 4.9 eV apart. Aligned by the mean electrostatic potential, HSE06's valence-band top lies 0.96 eV below r²SCAN+rVV10's, and its conduction-band bottom 0.39 eV above r²SCAN+rVV10's, whose gap is 3.55 eV with the supercell's settings. These values leave out spin–orbit coupling, which hardly changes the ground state's gap. Unless it is said below, a deep level stays put while those edges move, so its depth changes by that edge's shift.", "The defect's levels aren't settled, since at a charge of +4 the whole cell rearranged. Started from the same rearrangement, the perfect supercell gains nothing that matters in PBEsol, so the rearrangement is the defect's own, and reaches too far for this cell.", "The study goes on without counting those runs of the defect, so none of the numbers below is settled. As the Fermi level rises through the gap, the defect's charge goes from +2 to +1, then −1, then −2. (+2/+1) lies 0.75 eV above the valence-band top and 4.15 eV below the conduction-band bottom. (+1/−1) lies 3.19 eV above the valence-band top and 1.71 eV below the conduction-band bottom. It takes more than one electron at once, but there the charge 0 lies 0.04 eV higher, so near that a negative U isn't shown. (−1/−2) lies 3.78 eV above the valence-band top and 1.12 eV below the conduction-band bottom.", "At a charge of −2, it has 4 F at 2.08 to 2.50 Å and 2 O at 2.26 to 2.33 Å, where Sb had 4 F at 1.86 to 2.08 Å and 2 O at 1.91 Å, and lies 0.6 Å off the site. At a charge of −1, with one unpaired electron and 92% of the atoms' spin on two O, it has 4 F at 2.03 to 2.38 Å, where Sb had 4 F at 1.86 to 2.08 Å and 2 O at 1.91 Å (of which 2 O are now 3.41 to 4.20 Å away and 1 F is now 3.91 Å away), and lies 2.7 Å off the site, and one O atom has moved 1.8 Å towards the defect's site, and two O have formed a bond of 1.28 Å. At a charge of +1, with one unpaired electron and 91% of the atoms' spin on two O, it has 4 F at 1.98 to 2.41 Å and 1 O at 2.50 Å, where Sb had 4 F at 1.86 to 2.08 Å and 2 O at 1.91 Å (of which 2 O are now 4.23 to 4.52 Å away and 1 F is now 3.59 Å away), and lies 2.6 Å off the site, and one F atom has moved 1.9 Å off its site, and two O have formed a bond of 1.29 Å. At a charge of +2, it has 4 F at 1.98 to 2.45 Å and 1 O at 2.49 Å, where Sb had 4 F at 1.86 to 2.08 Å and 2 O at 1.91 Å (of which 2 O are now 4.24 to 4.73 Å away and 1 F is now 3.66 Å away), and lies 2.6 Å off the site, and one F atom has moved 1.9 Å off its site, and two O have formed a bond of 1.26 Å.", "Formation energy, not settled: 3.61 eV with the Fermi level in mid-gap (0.42 eV at the valence-band top and 1.53 eV at the conduction-band bottom), with chemical potentials, counted from the elements at 0 K, of −11.60 eV for Gd and −4.12 eV for Sb, in equilibrium with solid SbF₅ (structure by analogy), solid SbO₂F from our own calculations, solid Sb₇F₂₉ from the Materials Project and solid GdSbF₈ (structure by analogy). By these energies the crystal can't form from F₂ and O₂ at 1000 K and 1 bar (−1.09 eV for F and −1.10 eV for O), so, of the growths that its competing phases allow, the one that needs the least of those gases is taken, whether or not it is the best. These energies put the crystal 33 meV per atom above its competing phases of other formulas, so it is taken as level with them, which narrows the chemical potentials' range or fixes them.", "At a charge of −1 the defect can capture a hole from the valence-band top, which frees 3.15 eV. Its luminescence isn't settled, since its levels aren't, so these numbers are only for information. The atoms then move, by 3.4 amu^½ Å in mass-weighted distance, and give 0.95 eV to phonons, so the emission peaks at 2.20 eV. Of that relaxation, 0.42 eV is the correction for the cell's size, mostly for the ions' polarisation beyond it. The motion and its forces are only those within the cell. By the forces that set off that motion, the phonons' mean energy is 46 meV, and so the Huang–Rhys factor is 21. That makes the band 0.49 eV wide at half its height in the cold, and 0.58 eV at 300 K. The two states' parabolas cross 1.3 eV up, which is the classical barrier to capture without light. Any error in HSE06's gap passes into these energies. This capture is at the level (0/−1), 3.15 eV above the valence-band top and 1.74 eV below the conduction-band bottom. That isn't among the levels above, since the state at a charge of 0 misses being stable by 0.04 eV where it comes nearest. In that state, with two unpaired electrons and 85% of the atoms' spin on two O, it has 4 F at 2.03 to 2.38 Å, where Sb had 4 F at 1.86 to 2.08 Å and 2 O at 1.91 Å (of which 2 O are now 3.47 to 4.23 Å away and 1 F is now 3.95 Å away), and lies 2.7 Å off the site, and one O atom has moved 1.9 Å off its site, and two O have formed a bond of 1.23 Å.", "At a charge of +4 at least one starting structure didn't settle, or rearranged the whole cell, and is left out. It didn't settle on every site, so a lower one may have been missed. The 4f electrons of Gd are held in the core, so any band edge, level or trapping that they would bring is left out.", "These further numbers aren't settled. Another state at a charge of +4 isn't counted, since the whole cell rearranged. If it is counted, then by r²SCAN+rVV10's own states, at +4, +2, +1, 0, −1 and −2, the uncounted state at a charge of +4 misses being stable by 2.63 eV.", "Each charge's spin was chosen at a k-point that splits degenerate levels, and in PBEsol unless another came close there, so a higher one may be the true one. At a charge of −1, +1 and +2 it has moved so far that it is really an interstitial beside a vacancy. This Gd has no valence electron left to give once the defect's charge is −2, so at +2 the further holes are on the host's atoms. Only the nearest neighbours are listed, so longer bonds may be left out.", "The remaining notes are on the crystal's structure and ground state.", "The crystal's relaxation moved far from the starting structure.", "Another structure of this formula, one built by analogy with a form of IOF₃, in space group P2_12_12_1, whose strongest bonds, judged by their lengths, form a three-dimensional network, lies 27 meV per atom below the crystal."]}, "run_times": {"this_property": ["Our DFT code, r²SCAN single point (20 atoms, 40 k-points): 17 s on 4 vCPUs (AMD EPYC).", "Our DFT code, r²SCAN single point (20 atoms, 140 k-points): 16 s on 16 vCPUs (AMD EPYC).", "Our DFT code, r²SCAN single point with band energies, 2 runs (20 atoms, 40 k-points): 8 s (bands at 14 k-points) and 24 s (bands at 128 k-points) on 16 vCPUs (AMD EPYC).", "Our DFT code, HSE06 single point with band energies (20 atoms, 18 k-points, bands at 1 k-point): 51 s on 16 vCPUs (AMD EPYC).", "Our DFT code, r²SCAN single point with band energies (20 atoms, 72 k-points, bands at 4 k-points): 8 s on 16 vCPUs (AMD EPYC).", "Our DFT code, r²SCAN DFPT Γ-point phonons, permittivity and Born charges with their ground state (20 atoms, 40 k-points, further k-points of its own for the field's response): 82 s on 16 vCPUs (Intel Xeon).", "pydefect, finite-size charge corrections, 33 runs: 1 to 3 s each on 4 vCPUs, summing to 68 s.", "Its runs, timed or not, include those on the perfect crystal, and any on an element, but not those behind its hull of competing phases."]}}